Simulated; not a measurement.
{"material": "amorphous Co₈₈P₁₂", "nominal_atomic_percent": {"Co": 88.0, "P": 12.0}, "how_its_cells_were_made": "The learned potential PET-OMat-S 1.0 cooled 4 melts of about 100 atoms (starting temperature 1600 to 1800 K) at 18 to 20 K/ps, with its pressure corrected to DFT's, to 45% of their starting temperature, and then to 300 K in a few ps. VASP, in r²SCAN at one k-point, with collinear spin from a ferromagnetic start, then relaxed each glass's atoms and volume at 0 K. So fast a quench leaves more disorder than a real glass has, and the composition may really crystallise or unmix.", "cell": "Number 4 of 4. One cell's values scatter about the glass's.", "atoms_in_the_cell": {"Co": 88, "P": 12}, "structure": {"method": "A learned potential's quench, relaxed in r²SCAN by VASP.", "cubic_cell_side_angstrom": 10.297, "positions_angstrom": {"Co": [[0.49, 1.53, 0.0], [8.05, 6.11, 5.18], [1.91, 10.0, 6.9], [9.89, 3.76, 8.75], [0.93, 8.41, 5.57], [6.88, 0.89, 6.21], [3.78, 9.79, 0.42], [1.88, 8.6, 1.34], [0.92, 3.75, 0.66], [6.66, 3.06, 7.55], [3.74, 9.36, 2.85], [3.43, 4.45, 6.81], [8.38, 8.05, 1.39], [2.92, 1.02, 8.72], [8.51, 6.05, 2.86], [7.01, 1.95, 2.0], [2.77, 2.14, 6.69], [5.19, 5.56, 10.12], [5.46, 7.95, 9.73], [9.22, 6.31, 8.5], [1.79, 3.99, 4.95], [4.32, 3.19, 8.93], [2.59, 6.34, 5.55], [6.58, 2.46, 9.98], [9.55, 10.24, 6.02], [1.94, 3.26, 8.74], [4.43, 5.27, 2.15], [3.87, 9.21, 8.17], [4.03, 4.72, 4.53], [7.96, 8.39, 9.08], [2.75, 2.08, 0.49], [1.65, 9.43, 9.35], [0.34, 6.1, 4.58], [4.45, 6.86, 7.46], [7.01, 7.95, 3.62], [8.92, 2.28, 6.74], [5.88, 7.33, 5.64], [0.8, 1.59, 5.42], [2.49, 10.25, 4.61], [8.78, 3.17, 0.67], [10.1, 8.67, 7.74], [0.24, 10.18, 3.77], [10.16, 9.7, 1.47], [5.94, 9.35, 1.81], [2.94, 5.57, 8.86], [6.3, 5.53, 3.7], [6.87, 4.54, 1.38], [6.36, 10.08, 9.85], [2.31, 5.77, 3.16], [0.03, 7.68, 10.19], [6.22, 6.9, 1.73], [8.09, 10.14, 2.62], [8.39, 4.68, 6.95], [2.02, 7.58, 7.65], [5.44, 1.11, 8.11], [4.39, 1.25, 2.33], [9.34, 8.18, 4.04], [3.41, 2.06, 4.37], [2.0, 6.19, 0.82], [8.02, 8.34, 6.38], [5.3, 9.4, 4.56], [8.22, 3.71, 3.1], [0.92, 5.32, 7.11], [8.7, 1.55, 4.34], [6.11, 1.21, 4.02], [4.41, 7.1, 3.8], [7.27, 3.33, 5.16], [0.39, 1.09, 8.0], [5.49, 3.34, 3.38], [4.92, 3.23, 1.11], [2.0, 7.99, 3.62], [4.33, 0.41, 6.23], [0.25, 7.1, 2.26], [6.84, 6.62, 7.8], [7.5, 4.63, 9.26], [4.01, 7.51, 1.49], [5.87, 5.02, 6.01], [1.93, 0.67, 2.14], [8.15, 0.2, 8.07], [9.65, 3.88, 5.02], [6.04, 9.07, 7.42], [2.85, 3.44, 2.57], [9.36, 5.53, 0.64], [0.24, 4.49, 2.72], [9.75, 1.75, 2.2], [5.03, 2.69, 5.88], [8.36, 0.74, 0.37], [3.56, 8.44, 5.81]], "P": [[9.76, 9.78, 9.56], [5.4, 4.83, 8.08], [7.67, 9.78, 4.72], [7.39, 6.57, 10.19], [9.73, 6.88, 6.44], [3.15, 4.31, 0.38], [8.36, 2.27, 8.87], [1.08, 2.42, 3.45], [0.69, 3.18, 6.87], [3.14, 7.69, 9.68], [4.78, 1.31, 10.28], [0.78, 5.54, 9.39]]}}, "density": {"method": "The volume that VASP's r²SCAN gave after the learned potential's quench.", "known_error": "Against 31 measured amorphous metals it was 3% high on average, and its root-mean-square error in a change was 9%.", "g_per_cm3": 8.45}}